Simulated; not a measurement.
{"formula": "Y2AsO", "space_group": "R-3m", "property": "optical response and colour of a metal", "method": {"name": "r²SCAN", "program": "dft", "known_error": "In our tests on 21 metals, its reflectance near 633 nm missed the measured one by 4 percentage points in the median, but by 19 to 28 in copper, TiN and AuAl₂, and in an earlier test by 38 in VN."}, "notes": ["The spectrum is that of independent particles, without local fields or spin–orbit coupling. The free electrons' damping isn't calculated, but taken as 0.1 eV. The transitions between bands are smeared by 0.1 eV, and their lifetimes, which would smooth peaks and dips, are left out.", "A reflectance is a flat surface's at normal incidence, and the colour is that of its mirror reflection in daylight. They and ε are means over polarisations. The film is free-standing and has that mean ε, and the sunlight is AM1.5G. The sphere is far smaller than the wavelength, and a value for a range is a mean over photon energy. The dip is the lowest clear local minimum from 390 to 750 nm, and its place is only rough.", "The lowest plasmon is taken as the first energy at which ε₁ rises through zero with an ε₂ under 2, or under 5 if that zero is sharp. The strongest peak of energy loss can lie far higher."], "structure": {"cell": {"a": 3.783, "c": 18.292}, "sites": [["Y", "6c", 0, 0, 0.239], ["As", "3a", 0, 0, 0], ["O", "3b", 0, 0, 0.5]], "relaxed_in": "r²SCAN", "starting_structure": "a guess, made by putting other elements into a known structure and scaling its cell"}, "values": {"unscreened_plasma_energy_of_free_electrons_eV": 4.2, "least_unscreened_plasma_energy_over_polarisations_eV": 3.73, "polarisation_of_plasmon_and_onset": "along c", "lowest_plasmon_eV": 1.54, "interband_onset_eV": 0.76, "width_of_clear_window_above_plasmon_eV": 0.03, "reflectance_percent": {"450 nm": 30, "550 nm": 29, "633 nm": 33, "650 nm": 32}, "permittivity_at_633_nm": {"ε1": 2.6, "ε2": 7.3}, "dip_in_reflectance": {"wavelength_nm": 720, "reflectance_percent": 27}, "interband_ε2": {"0.5 eV": 0.02, "0.75 eV": 4.4, "1 eV": 16, "1.25 eV": 11, "1.5 eV": 5.7, "2 eV": 6.7, "3 eV": 5.9, "5 eV": 5.7}, "colour_CIELAB": {"L*": 61, "a*": 4, "b*": 0, "C*": 4}, "sunlight_absorbed_by_an_opaque_piece_percent": 57, "daylight_through_a_10_nm_film_percent": 54, "width_of_hyperbolic_range_eV": 0.0, "absorption_of_a_small_sphere_in_water_um2_per_um3": {"400 to 700 nm": 19, "700 to 1350 nm": 15}, "mean_interband_ε2_from_800_to_2500_nm": 8.4}, "ground_state": {"method": "r²SCAN", "program": "dft", "energy_above_hull_meV_per_atom": 279, "magnetic_order": "none"}, "notes_on_the_results": {"notes": ["The free electrons' plasma energy is 4.20 eV (3.7 across c and 5.0 along c). The plasmon is given for light polarised along c, where the crystal conducts best. With the transitions between bands, the lowest plasmon lies at 1.54 eV, where that polarisation's ε₁ rises through zero and ε₂, with the free electrons' part, is 1.7. By axis, the lowest plasmons are: none under 8 eV (a zero at 0.71 eV is too damped) across c and 1.54 eV along c.", "Up to 8 eV, the mean ε₂ of the transitions between bands has local peaks of 16 at 1.0 eV, 7.1 at 2.0 eV and 6.8 at 6.8 eV. For light polarised along c, the ε₂ of the transitions between bands first reaches 1 at 0.76 eV. It stays under 1 from the plasmon up to 1.57 eV, which is a clear window of 0.03 eV, less than the transitions are smeared by.", "At 633 nm, by axis, ε is 1.0 + 8.7i across c and 5.6 + 4.6i along c. Depending on the polarisation, it reflects 38% across c and 24% along c, a contrast of 14 points.", "Between 0.5 and 5 eV, a small sphere of it in water absorbs with its most prominent peak at 1.39 eV, where its cross-section for each volume is 31 μm² per μm³ and ε is −3.1 + 2.2i for the polarisation that absorbs most. The sphere's plasmon needs ε₁ near −3.5 and a small ε₂.", "From 5.80 eV to 7.03 eV, ε₁ is negative for one polarisation and positive for another, and that is the widest of several such stretches. But to count as hyperbolic it has to be larger in size than ε₂ in both, and no such range is 0.05 eV wide. Within that stretch it comes nearest at 6.52 eV, where ε is 4.2 + 7.0i across c and −1.7 + 5.0i along c.", "The remaining notes are on the crystal's structure and ground state.", "Another structure of this formula, one from Alexandria in space group Pmmn, lies 237 meV per atom below the crystal."]}, "run_times": {"this_property": ["r²SCAN single point with independent-particle optics (4 atoms, 864 k-points, 55 bands, k·p interpolation between the k-points): 23 s on 4 vCPUs (AMD EPYC)."]}}